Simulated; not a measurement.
{"formula": "Sr2BiGaSe5", "space_group": "Cmc2_1", "property": "band gap", "method": {"name": "HSE06, without phonons or spin–orbit coupling, but for the values that name the coupling", "program": "dft", "known_error": "In our tests on 150 semiconductors to which it gave 1 to 4 eV, HSE06 missed the measured gap by 0.3 eV on average, and was up to about 1 eV too narrow in ionic ones."}, "notes": ["HSE06's band edges were sought on its k-mesh, at points where the ground state's bands lie at or near their edges, and where its own levels pointed to a narrower gap. So a place that symmetry doesn't fix is usually taken from those bands, and is only rough.", "The change that spin–orbit coupling makes to the gap is from HSE06 made self-consistent with it.", "In our tests on 16 gaps under 4 eV, HSE06 with the coupling was 0.2 eV narrower than measured on average, and it can be 1 eV narrower in an ionic crystal.", "Coordinates of k are in the reciprocal axes of the conventional cell."], "values": {"band_gap_eV": 1.7, "gap_type": "indirect", "valence_top_at": "near k = (0.2, 1, 0)", "conduction_bottom_at": "Γ", "least_direct_gap_eV": 1.97, "least_direct_gap_at": "Γ", "band_gap_with_spin_orbit_eV": 1.58, "least_direct_gap_with_spin_orbit_eV": 1.83}, "structure": {"cell": {"a": 4.112, "b": 18.497, "c": 12.893}, "sites": [["Sr", "4a", 0, 0.1138, 0], ["Sr", "4a", 0, 0.1237, 0.3557], ["Bi", "4a", 0, 0.2059, 0.6526], ["Ga", "4a", 0, 0.4455, 0.2597], ["Se", "4a", 0, 0.0331, 0.6555], ["Se", "4a", 0, 0.2874, 0.9982], ["Se", "4a", 0, 0.3199, 0.319], ["Se", "4a", 0, 0.3537, 0.6763], ["Se", "4a", 0, 0.4941, 0.9209]], "relaxed_in": "r²SCAN+rVV10", "starting_structure": "a calculated one from the Alexandria database"}, "ground_state": {"method": "r²SCAN+rVV10", "program": "dft", "energy_above_hull_meV_per_atom": 1, "band_gap_eV": 1.3, "band_gap_with_spin_orbit_eV": 1.22, "magnetic_order": "none"}, "run_times": {"this_property": ["HSE06 single point with band energies (18 atoms, 60 k-points, bands at 2 k-points): 64 s on 32 vCPUs (AMD EPYC).", "HSE06 single point (18 atoms, 10 k-points): 23 s on 16 vCPUs (AMD EPYC).", "HSE06+SOC single point (18 atoms, 10 k-points): 89 s on 32 vCPUs (AMD EPYC).", "Together these used 88 vCPU-minutes."]}}